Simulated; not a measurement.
{"formula": "TlReO4", "space_group": "P2_1/c", "property": "electric field gradients and quadrupole couplings", "method": {"name": "r²SCAN", "program": "dft", "known_error": "In our tests on 74 crystals, 83 quadrupole couplings of various elements lay typically 10% from the measured ones, and within 25% four times in five, though small ones can be far off."}, "notes": ["The gradients are for atoms at rest. Vzz is the tensor's principal value of largest size. A coupling is the size of eQVzz/h, for the isotope's tabulated quadrupole moment Q (Stone, IAEA, INDC(NDS)-0833, 2021). A site's number counts its element's sites in the structure's order. The gradients are calculated with harder PAW data than usual, which can change the gradients at elements other than Re by about a tenth.", "Spin–orbit coupling is left out, which can move the gradients at and beside Tl and Re. In our tests it moved some heavy elements' by next to nothing, and Bi's in Bi₂Se₃ by over half.", "The remaining notes are on the crystal's structure and ground state.", "The gap in r²SCAN is typically 20 to 30% too narrow, by our tests."], "values": {"sites": {"Tl1": {"Vzz_1e21_V_per_m2": 2.64, "asymmetry": 0.72}, "Tl2": {"Vzz_1e21_V_per_m2": -2.64, "asymmetry": 0.41}, "Tl3": {"Vzz_1e21_V_per_m2": -2.36, "asymmetry": 0.71}, "Re1": {"Vzz_1e21_V_per_m2": -3.53, "asymmetry": 0.64, "Vzz_axis": "at 58° to its shortest bond (to O)", "isotope": "187Re", "quadrupole_coupling_size_MHz": 165, "highest_NQR_line_MHz": 46.5}, "Re2": {"Vzz_1e21_V_per_m2": 2.99, "asymmetry": 0.55, "Vzz_axis": "at 23° to its shortest bond (to O)", "isotope": "187Re", "quadrupole_coupling_size_MHz": 140, "highest_NQR_line_MHz": 40.0}, "Re3": {"Vzz_1e21_V_per_m2": 3.29, "asymmetry": 0.56, "Vzz_axis": "at 37° to its shortest bond (to O)", "isotope": "187Re", "quadrupole_coupling_size_MHz": 154, "highest_NQR_line_MHz": 43.9}, "O1": {"Vzz_1e21_V_per_m2": 2.81, "asymmetry": 0.3, "isotope": "17O", "quadrupole_coupling_size_MHz": 1.74, "highest_NQR_line_MHz": 0.513}, "O2": {"Vzz_1e21_V_per_m2": 2.54, "asymmetry": 0.18, "isotope": "17O", "quadrupole_coupling_size_MHz": 1.57, "highest_NQR_line_MHz": 0.469}, "O3": {"Vzz_1e21_V_per_m2": 2.86, "asymmetry": 0.16, "isotope": "17O", "quadrupole_coupling_size_MHz": 1.77, "highest_NQR_line_MHz": 0.528}, "O4": {"Vzz_1e21_V_per_m2": 2.6, "asymmetry": 0.28, "isotope": "17O", "quadrupole_coupling_size_MHz": 1.61, "highest_NQR_line_MHz": 0.475}, "O5": {"Vzz_1e21_V_per_m2": 2.85, "asymmetry": 0.18, "isotope": "17O", "quadrupole_coupling_size_MHz": 1.77, "highest_NQR_line_MHz": 0.526}, "O6": {"Vzz_1e21_V_per_m2": 2.72, "asymmetry": 0.27, "isotope": "17O", "quadrupole_coupling_size_MHz": 1.68, "highest_NQR_line_MHz": 0.498}, "O7": {"Vzz_1e21_V_per_m2": 2.94, "asymmetry": 0.39, "isotope": "17O", "quadrupole_coupling_size_MHz": 1.82, "highest_NQR_line_MHz": 0.531}, "O8": {"Vzz_1e21_V_per_m2": 2.85, "asymmetry": 0.19, "isotope": "17O", "quadrupole_coupling_size_MHz": 1.77, "highest_NQR_line_MHz": 0.526}, "O9": {"Vzz_1e21_V_per_m2": 2.97, "asymmetry": 0.32, "isotope": "17O", "quadrupole_coupling_size_MHz": 1.84, "highest_NQR_line_MHz": 0.541}, "O10": {"Vzz_1e21_V_per_m2": 2.86, "asymmetry": 0.32, "isotope": "17O", "quadrupole_coupling_size_MHz": 1.77, "highest_NQR_line_MHz": 0.52}, "O11": {"Vzz_1e21_V_per_m2": 2.95, "asymmetry": 0.33, "isotope": "17O", "quadrupole_coupling_size_MHz": 1.83, "highest_NQR_line_MHz": 0.537}, "O12": {"Vzz_1e21_V_per_m2": 2.9, "asymmetry": 0.32, "isotope": "17O", "quadrupole_coupling_size_MHz": 1.79, "highest_NQR_line_MHz": 0.528}}}, "structure": {"cell": {"a": 17.46, "b": 13.103, "c": 5.685, "beta": 90.58}, "sites": [["Tl", "4e", 0.0792, 0.1294, 0.4747], ["Tl", "4e", 0.2458, 0.6307, 0.9887], ["Tl", "4e", 0.4153, 0.1237, 0.4934], ["Re", "4e", 0.0832, 0.6126, 0.5305], ["Re", "4e", 0.2501, 0.1244, 0.9834], ["Re", "4e", 0.4166, 0.6279, 0.4935], ["O", "4e", 0.0097, 0.692, 0.4386], ["O", "4e", 0.077, 0.59, 0.8305], ["O", "4e", 0.0776, 0.4995, 0.3749], ["O", "4e", 0.1703, 0.6706, 0.4736], ["O", "4e", 0.1818, 0.2039, 0.8583], ["O", "4e", 0.2106, 0.0561, 0.2127], ["O", "4e", 0.2823, 0.0411, 0.7691], ["O", "4e", 0.3269, 0.1953, 0.0883], ["O", "4e", 0.3481, 0.7045, 0.3597], ["O", "4e", 0.374, 0.5547, 0.7097], ["O", "4e", 0.4566, 0.5492, 0.2828], ["O", "4e", 0.4885, 0.7015, 0.6192]], "relaxed_in": "r²SCAN", "starting_structure": "a measured one from the Crystallography Open Database"}, "ground_state": {"method": "r²SCAN", "program": "dft", "energy_above_hull_meV_per_atom": 0, "magnetic_order": "none"}, "notes_on_the_results": {"notes": ["By Löwdin's projections, Re1's d orbitals hold 4.61 electrons, and dxy + dx²−y² − (dxz + dyz)/2 − dz² is 0.00, with z along the axis of Vzz; Re2's d orbitals hold 4.60 electrons, and dxy + dx²−y² − (dxz + dyz)/2 − dz² is +0.01, with z along the axis of Vzz; Re3's d orbitals hold 4.59 electrons, and dxy + dx²−y² − (dxz + dyz)/2 − dz² is +0.01, with z along the axis of Vzz. These counts move charge from anions to cations, so they compare only between sites with like neighbours, and to about 0.03 electron. A positive imbalance makes Vzz more positive, but uneven p orbitals, which aren't counted, often outweigh it."]}, "run_times": {"this_property": ["r²SCAN single point with electric field gradients (72 atoms, 42 k-points, 800 eV cutoff): 9.4 min on 16 vCPUs (Intel Xeon).", "r²SCAN single point (72 atoms, 42 k-points): 3.4 min on 16 vCPUs (Intel Xeon).", "Together these used 3.4 vCPU-hours."]}}